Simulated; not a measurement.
{"formula": "ZrTiPt", "space_group": "Imma", "property": "relaxed structure and formation energy", "method": {"name": "r²SCAN", "program": "dft", "known_error": "On alloys and other crystals with few anions or none in our tests, it missed measured formation enthalpies by 0.05 eV per atom and volumes by 1.5% on average. Its competing phases and elements may have used any of our builds. Put on one zero, their energies agreed within 0.13 meV per atom in nine of ten, but about one magnetic run in fifty ended in another state."}, "notes": ["A learned potential took the relaxation's first steps, and DFT finished it. No distortion of lower symmetry was looked for, except any that an order of spins or orbitals brings, so the crystal may be unstable against one.", "The values with spin–orbit coupling rest on a further run, with no atom moved and the spins started along c. All the others leave it out.", "The hull is built from a list of measured and predicted phases of these elements, in the same method. Most of those were relaxed by a learned potential and then loosely by DFT, which in a few left the potential's cell as it was.", "In our tests the cohesive energies of 22 transition metals missed by 0.4 eV per atom on average, and a compound carries its elements' errors in proportion.", "The states at the Fermi level are averaged over about 0.1 eV.", "The formation energy is relative to ω-Zr (lower in r²SCAN than its usual form), ω-Ti (lower in r²SCAN than its usual form) and fcc Pt."], "caution": "Some of these results are doubtful; see the notes after them.", "values": {"formation_energy_eV_per_atom": -0.838, "energy_above_hull_meV_per_atom": 30, "cohesive_energy_eV_per_atom": 6.19, "band_gap_eV": 0.0, "states_at_fermi_level_per_eV_per_atom": 0.68, "unenhanced_sommerfeld_coefficient_mJ_per_K2_per_mol_of_atoms": 1.6, "density_g_per_cm3": 10.35, "volume_Å3_per_atom": 17.87, "magnetic_order": "antiferromagnetic", "kind_of_order_is_decided_in_this_method": false, "net_moment_μB_per_formula_unit": 0.0, "formation_energy_with_spin_orbit_eV_per_atom": -0.843, "band_gap_with_spin_orbit_eV": 0.0, "states_at_fermi_level_with_spin_orbit_per_eV_per_atom": 0.7, "dimensions_of_bonding": 3, "is_polar": false, "nearest_neighbours_Å": {"Ti–Pt": 2.65, "Zr–Ti": 3.08}, "neighbours": {"Zr": "6 Ti (2 at 3.08 and 4 at 3.17 Å), 6 Pt (2 at 3.09 and 4 at 3.13 Å) and 4 Zr (2 at 3.23 and 2 at 3.30 Å)", "Ti": "4 Pt at 2.65 Å, 2 Ti at 2.66 Å and 6 Zr (2 at 3.08 and 4 at 3.17 Å) [icosahedron]", "Pt": "4 Ti at 2.65 Å, 2 Pt at 2.72 Å and 6 Zr (2 at 3.09 and 4 at 3.13 Å) [icosahedron]"}, "lowest_mixture_of_other_formulas": [{"formula": "Zr3Ti2Pt3", "space_group": "P6_3/mcm", "share_of_atoms": 0.762, "formation_energy_eV_per_atom": -0.966, "structure_is_by_analogy": true}, {"formula": "Ti3Pt", "space_group": "Pm-3n", "share_of_atoms": 0.191, "formation_energy_eV_per_atom": -0.694, "structure_is_from": "the Materials Project"}, {"formula": "Zr", "share_of_atoms": 0.048}], "energy_above_that_mixture_meV_per_atom": 30}, "structure": {"cell": {"a": 5.319, "b": 5.444, "c": 7.404}, "sites": [["Zr", "4e", 0, 0.25, 0.6258], ["Ti", "4c", 0.25, 0.25, 0.25], ["Pt", "4a", 0, 0, 0]], "relaxed_in": "r²SCAN", "before_relaxation": {"source": "a calculated one from the Alexandria database", "space_group": "Imma", "cell": {"a": 5.33, "b": 5.453, "c": 7.445}, "sites": [["Zr", "4e", 0, 0.25, 0.6252], ["Ti", "4c", 0.25, 0.25, 0.25], ["Pt", "4a", 0, 0, 0]]}}, "notes_on_the_results": {"notes": ["Another structure of this formula, one from the Materials Project in space group Amm2, lies 82 meV per atom above the crystal.", "The magnetic order is undecided, since the lowest states are too close to rank with confidence. DFT often gives a metal weak moments that the real one lacks, so this one's may not be real."]}, "run_times": {"relaxation_and_ground_state": ["The learned potential PET-MAD, first guess at the structure, which DFT may not use (6 atoms): 12 s on 4 vCPUs (AMD EPYC).", "r²SCAN single point, 10 runs: from 7 s (6 atoms, 300 k-points, light settings) to 46 s (12 atoms, 150 k-points, spin-polarised, light settings) on 4 vCPUs (AMD EPYC), summing to 3.3 min.", "r²SCAN single point, 7 runs (spin-polarised): from 12 s (6 atoms, 10×10×10 k-mesh) to 53 s (12 atoms, 192 k-points, light settings) on 16 vCPUs (AMD EPYC), summing to 3.0 min.", "r²SCAN relaxation (6 atoms, 7×7×7 k-mesh, 6 steps): 18 s on 4 vCPUs (AMD EPYC).", "r²SCAN relaxation, 2 runs (spin-polarised, 5 steps): 13 s (6 atoms, 7×7×7 k-mesh) and 32 s (12 atoms, 200 k-points) on 16 vCPUs (AMD EPYC).", "r²SCAN single point with band energies (12 atoms, 504 k-points, bands at 205 k-points, spin-polarised): 50 s on 16 vCPUs (AMD EPYC).", "r²SCAN single point with density of states (12 atoms, 96 k-points, 768-point k-mesh for the density of states, spin-polarised): 26 s on 16 vCPUs (AMD EPYC).", "r²SCAN+SOC single point with density of states (12 atoms, 96 k-points, 768-point k-mesh for the density of states): 71 s on 16 vCPUs (AMD EPYC).", "Together these used 1.9 vCPU-hours."]}}